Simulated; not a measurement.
{"title": "A matched pair for the selective deposition of Mo: MoO₂Cl₂, with hexyne as the inhibitor, on TiSi₂(001) and on HfO₂", "precursor": "MoO₂Cl₂ [dichlorodioxomolybdenum]", "inhibitor": "hexyne [3-hexyne]", "co-reactant": "H₂ [hydrogen]", "series": ["Selective deposition: MoO₂Cl₂ [dichlorodioxomolybdenum], after hexyne [3-hexyne], on two surfaces. The first is each member in turn, and the second is amorphous HfO₂ with 6.7 OH per nm²", "Selective deposition: MoO₂Cl₂ [dichlorodioxomolybdenum], after each inhibitor, on two surfaces. The first is bare C54-TiSi₂(001), and the second is amorphous HfO₂ with 6.7 OH per nm²"], "method": "Plane-wave PAW DFT, on periodic slabs. Learned potentials quenched any glass and proposed the poses and paths, and r²SCAN+rVV10 refined the lowest, so it gives the structures, bond lengths and charges. The other functionals' energies are single points on those structures, with hybrids only where the slab has a gap. A lower pose or path may exist, and only a few sorts of first reaction were searched. On a layer those were up to three sorts at what is left of the surface, and one attack on the inhibitor.", "known_errors": "Such calculations failed our test of whether they predict a measured selectivity. A kinetic rule, which we fixed beforehand, turned their energies into a call of growth on one surface, on the other, or with no selectivity. It was right for 22 of 50 published cases (44%), where always saying “no selectivity” is right for 25. Of the 25 selective cases it got 6 and had 3 backwards, and it called 9 of the other 25 selective. Where all the functionals agreed it was right for 19 of 38. On 24 further cases it got 11, as does that same guess. This tests the slabs, the energies and that rule together, and says nothing of any one energy's accuracy. The simpler comparisons of rates that are given here weren't tested themselves, and neither they nor the methods' agreement should be read as a forecast of whether or where a film grows. Each surface is one small, ideal patch, which is taken to stay as it is. A rate is that of the most reactive site that was found, however scarce, so a face with few such sites can seem as reactive as one with many. Steps, grain boundaries, dirt, later reactions, the precursor's decomposition in the gas and the growth of nuclei are left out, so a ratio of first steps' rates isn't a film's selectivity. This method's transition states missed our check against measurements: r²SCAN+rVV10 put 18 of 19, mostly of small molecules on silicon and metals, lower against the gas than experiments do, and was off by 0.38 eV on average (76% of their mean size, or 3.7 decades in a rate at 250 °C), and rev-vdW-DF2 by 0.30 eV (59%). A second check judged r²SCAN+rVV10's mean errors by pass marks that we fixed beforehand. Its measurements are mostly of small molecules, and its desorptions mostly of weakly bound ones, near 200 K. The 55 free-energy barriers to desorption from metals were 22% off, mostly too high, which passes, but is no better than guessing one value for all (rev-vdW-DF2 was 30% off, mostly too low, and misses). Without Au and Ag r²SCAN+rVV10's error is 32%, which would miss. The 31 on bare oxides and graphite were 18% off, which passes (rev-vdW-DF2 was 29% off, and misses). The 20 prefactors of desorption were 1.5 decades off, mostly too high, which only just passes, but is no better than guessing one value for all. The 16 free-energy barriers to a first reaction on metals were 26% off, mostly too low, which misses (rev-vdW-DF2 was 26% off, mostly too low, and misses). The 14 free-energy barriers to a layer's decomposition on metals were 51% off, mostly too high, which misses, and is no better than guessing one value for all (rev-vdW-DF2 was 50% off, and misses). The worst was four times too high, in a perfect layer that left its fragments no free site, and 3 more layers gave no value. The 10 chances that a precursor reacts at a collision were 4.2 decades off, too high in 8, which misses, and is no better than guessing one value for all (rev-vdW-DF2 was 4.0 decades off, too high in 8, and misses). About half of those references are our estimates from the dose that saturates a face, whereas the calculation is for its best site. The 12 chances that H₂ or CH₄ reacts at a collision with a metal were 1.6 decades off, too high in 12, which passes (rev-vdW-DF2 was 1.0 decades off, too high in 10, and passes). The 43 full layers' densities were 27% off, which misses. On metals the outcome was right for 42 of 43 molecules that react on heating, and 18 of 27 that leave whole, which misses. Another 5 of its slowest cases hadn't ended. No rate was checked for a precursor of Mo, Ru or Hf, on a native oxide, or for any precursor on a layer. The TiSi₂(001) slab isn't in its lowest form. The values here count from the slab as it was prepared, unless they say otherwise. We didn't test whether a state has taken a lower form.", "definitions": "Energies are electronic ones, in eV, with no zero-point term. A binding energy, a top and a reaction energy count from the surface and the molecule apart, and are negative where they lie lower. A reaction's top is its highest saddle, or what stands in for one, and its products may lie higher still. Its barrier is that top above the whole molecule's bound state, as it's given. No barrier was searched between that state and the gas or a path's start, so the desorption barrier is taken as the binding's size. A reaction's values are those of the site where its path was followed, and its product may lie lower at another. A table of the fastest reaction's rates takes each method's own fastest at each temperature. But on a layer each reaction's way in from the gas was followed too, and gives the top where it's the harder step. A layer's loss counts from the intact layer, with any co-reactant apart. It's that of one of the better-held molecules, so a weaker one may go sooner, and the last ones later. A method that has no value for it is given r²SCAN+rVV10's in the fates. Those and the uptakes are a freshly dosed layer's, before any co-reactant. A star marks what is bound to the surface, and ·H a molecule or ligand that has taken up a hydrogen.", "rates": {"about": "Rates are by transition-state theory, from each named method's energies on r²SCAN+rVV10's structures, with a value for each temperature. The spread is the range of the methods' logarithms. rev-vdW-DF2 and optB88-vdW are close kin, so their agreement shows little. Gases are ideal, with their translation, rigid rotation, symmetry number and spin. Calculated vibrations are r²SCAN+rVV10's harmonic ones, of the whole molecule and of the surface's light atoms that it engages. A small imaginary one counts as real, and any under 50 cm⁻¹ is raised to that. Vibrations from the clean face are r²SCAN+rVV10's harmonic ones for the same sort of state without the inhibitor, so they leave out any entropy that crowding takes. Estimated vibrations come from a rule of ours, which turns a gas's rigid motions into soft vibrations and is fitted to calculated ones, so their prefactors are only typical ones. On 919 calculated states, most of them outside that fit, it misses the free energy's thermal part by 12% on average (about 13-fold in a rate at 280 °C), and by far more with bulky ligands, so it's shifted to match a like calculated state where there is one. Every site is taken to cover 0.2 nm², to match the calculated one, to ignore its neighbours and to trap each molecule that strikes it while it's empty. Desorption follows from that by detailed balance. “At once” marks a constant over kT/h, about 10¹³ s⁻¹, where this theory fails and no spread is given. A reaction's rate is how fast an unreacted site is converted for good, if that were its only reaction. A product can fall back until its by-product leaves, or until a further step uses it up, which is assumed to take a second. Only the time that a site spends unreacted is counted, so a rate can exceed that step's. A layer's group that leaves as a molecule counts as lost only once it's in the gas. An H atom that splits off an arriving molecule on a metal is assumed not to return. The rate includes the wait for a molecule, so it can't exceed the collisions, and methods that all reach that limit may still differ on the barrier. Tunnelling, other conformers and a weakly bound molecule's free gliding are left out, so the spread isn't the whole error. These are single steps on an ideal face, and not rates of growth.", "celsius": [250, 400, 550], "pressures_Pa": {"precursor": 10, "inhibitor": 100, "co-reactant": 100}}, "surfaces": {"TiSi₂(001)": {"is": "bare C54-TiSi₂(001)", "note": "This four-layer slab takes a slight (2×1) distortion, which is calculated and not a measured one.", "work_function_eV": {"r²SCAN+rVV10": 3.84}}, "HfO₂": {"is": "amorphous HfO₂ with 6.7 OH per nm²", "note": "This is one patch of 1.2 nm² of one glass, whose sites differ from each other and from other patches'.", "slab's_band_edges_from_the_vacuum_eV": {"r²SCAN+rVV10": {"highest_filled": -5.69, "lowest_empty": -1.4}, "HSE06-D3(BJ)": {"highest_filled": -6.39, "lowest_empty": -1.07}}}}, "precursor_on_the_clean_surfaces": {"TiSi₂(001)": {"cell": "1.57 nm², 96 atoms before the gas, 3×3 k-points and 540 eV", "whole_molecule": {"held_by": "2 bonds between its O and the face's Ti, 2 bonds between its Mo and the face's Si and 2 bonds between its Cl and the face's Ti", "shortest_distances_Å": {"its O to the face's Ti": 1.84, "its Mo to the face's Si": 2.46, "its Cl to the face's Ti": 2.68}, "its_most_stretched_bond": "Mo–O, by 16%", "bader_charge_of_the_bound_molecule_e": -2.19, "binding_energy_eV": {"r²SCAN+rVV10": -5.51, "rev-vdW-DF2": -5.18, "optB88-vdW": -5.22, "spread": "0.33 eV (6%)"}, "vibrations": "calculated", "desorption": {"log10_prefactor_per_second_at_400_C": 18.7, "log10_rate_constant_per_second": {"r²SCAN+rVV10": [-33.2, -21.6, -14.3], "rev-vdW-DF2": [-30.1, -19.2, -12.3], "optB88-vdW": [-30.4, -19.4, -12.5], "spread": [3.1, 2.4, 2.0]}}}, "fastest_reaction_by_r²SCAN+rVV10_at_400_C": {"equation": "MoO₂Cl₂ → MoOCl* + O* + Cl*, in which further bonds part too", "doubts": ["Some of these results are doubtful; see the notes after them."], "sort": "scission of its Mo–O bond", "lengths_at_its_top_Å": {"Mo–O, parting": 2.81}, "bader_charge_of_the_gas's_atoms_at_its_end_e": -3.37, "reaction_energy_eV": {"r²SCAN+rVV10": -6.13, "rev-vdW-DF2": -5.68, "optB88-vdW": -5.75, "spread": "0.45 eV (7%)"}, "vibrations": "calculated and estimated", "log10_prefactor_per_second_at_400_C": 12.7, "notes_on_the_results": {"doubts": ["Another proposed path, which might be lower, came to nothing in DFT.", "Bonds other than its own changed too, and the energies include that.", "Its reaction energy is that of a lower form of the product, to which no way was calculated."]}}, "other_reactions": [{"equation": "MoO₂Cl₂ → MoO₂Cl* + Cl*", "r²SCAN+rVV10": {"reaction_energy_eV": -5.48}, "notes_on_the_results": {"doubts": ["No barrier was found.", "At 400 °C its product mostly falls back."]}}]}, "HfO₂": {"cell": "1.19 nm², 105 atoms before the gas, 1×1 k-points and 540 eV", "doubts": ["Some of these results are doubtful; see the notes after them."], "whole_molecule": {"held_by": "2 bonds between its Mo and the face's O, 1 bond between its O and the face's Hf, 1 hydrogen bond between its Cl and the face's H and 1 hydrogen bond between its O and the face's H", "shortest_distances_Å": {"its Mo to the face's O": 2.07, "its O to the face's Hf": 2.21, "its Cl to the face's H": 2.14}, "its_most_stretched_bond": "Mo–Cl, by 9%", "bader_charge_of_the_bound_molecule_e": -0.22, "binding_energy_eV": {"r²SCAN+rVV10": -1.92, "rev-vdW-DF2": -1.5, "optB88-vdW": -1.7, "HSE06-D3(BJ)": -1.88, "ωB97M-V": -1.86, "spread": "0.42 eV (22%)"}, "vibrations": "calculated", "desorption": {"log10_prefactor_per_second_at_400_C": 18.1, "log10_rate_constant_per_second": {"r²SCAN+rVV10": [0.8, 4.7, 7.1], "rev-vdW-DF2": [4.8, 7.8, 9.7], "optB88-vdW": [3.0, 6.4, 8.5], "HSE06-D3(BJ)": [1.3, 5.0, 7.4], "ωB97M-V": [1.4, 5.1, 7.5], "spread": [4.0, 3.1, 2.6]}}}, "fastest_reaction_by_r²SCAN+rVV10_at_400_C": {"equation": "O–H* + MoO₂Cl₂ → O–MoO₂Cl* + HCl", "doubts": ["Some of these results are doubtful; see the notes after them."], "sort": "exchange of its Cl with the face's O–H", "lengths_at_its_top_Å": {"O–H, parting": 1.37, "H–Cl, forming": 1.44, "Mo–O, forming": 1.89}, "reaction_energy_with_the_by_product_in_the_gas_eV": {"r²SCAN+rVV10": -1.02, "rev-vdW-DF2": -0.77, "optB88-vdW": -0.89, "HSE06-D3(BJ)": -1.1, "ωB97M-V": -1.01, "spread": "0.33 eV (32%)"}, "the_same_with_the_product_settled_to_a_lower_form_which_the_rates_do_not_use_eV": {"r²SCAN+rVV10": -1.22, "rev-vdW-DF2": -0.93, "optB88-vdW": -1.05, "HSE06-D3(BJ)": -1.31, "ωB97M-V": -1.21, "spread": "0.38 eV (31%)"}, "desorption_barrier_of_the_by_product_eV": {"r²SCAN+rVV10": 0.36, "rev-vdW-DF2": 0.33, "optB88-vdW": 0.36, "HSE06-D3(BJ)": 0.38, "ωB97M-V": 0.28, "spread": "0.10 eV (28%)"}, "vibrations": "calculated", "log10_prefactor_per_second_at_400_C": 12.4, "notes_on_the_results": {"doubts": ["An approximate top stands in for its transition state, so its rate is rough.", "Its top is a saddle that a separate search of ours found, and wasn't converged again here."]}}, "other_reactions": [{"equation": "MoO₂Cl₂ → MoO₂Cl* + Cl*", "doubts": ["Some of these results are doubtful; see the notes after them."], "r²SCAN+rVV10": {"reaction_energy_eV": -1.87}, "notes_on_the_results": {"doubts": ["At 400 °C its product mostly falls back.", "One of its bonds parts where no saddle was located, so its saddle is that of another stage.", "Its saddle is very loose, or another motion's."]}}, {"equation": "O–H* + MoO₂Cl₂ → O–MoOCl₂(OH)*", "doubts": ["Some of these results are doubtful; see the notes after them."], "r²SCAN+rVV10": {"reaction_energy_eV": -1.96}, "notes_on_the_results": {"doubts": ["At 400 °C its product mostly falls back.", "Its reaction energy is that of a lower form of the product, to which no way was calculated."]}}], "notes_on_the_results": {"doubts": ["D3's coefficients for Mo switch near these structures, by a step of about 0.09 eV for each such atom, so HSE06-D3(BJ)'s values are less sure."]}}}, "inhibitor_on_the_clean_surfaces": {"TiSi₂(001)": {"cell": "1.57 nm², 96 atoms before the gas, 3×3 k-points and 510 eV", "doubts": ["Some of these results are doubtful; see the notes after them."], "whole_molecule": {"held_by": "2 bonds between its C and the face's Si and 4 bonds between its C and the face's Ti", "shortest_distances_Å": {"its C to the face's Si": 1.88, "its C to the face's Ti": 2.17}, "its_most_stretched_bond": "C–C, by 22%", "bader_charge_of_the_bound_molecule_e": -2.09, "binding_energy_eV": {"r²SCAN+rVV10": -3.01, "rev-vdW-DF2": -2.8, "optB88-vdW": -2.72, "spread": "0.29 eV (10%)"}, "vibrations": "calculated", "desorption": {"log10_prefactor_per_second_at_400_C": 19.7, "log10_rate_constant_per_second": {"r²SCAN+rVV10": [-8.9, -2.5, 1.5], "rev-vdW-DF2": [-7.0, -1.0, 2.7], "optB88-vdW": [-6.1, -0.4, 3.3], "spread": [2.8, 2.1, 1.8]}}}, "fastest_reaction_by_r²SCAN+rVV10_at_400_C": {"equation": "hexyne → C₆H₉* + H*, by C–H scission", "doubts": ["Some of these results are doubtful; see the notes after them."], "sort": "scission of one of its C–H bonds", "lengths_at_its_top_Å": {"C–H, parting": 1.76}, "bader_charge_of_the_gas's_atoms_at_its_end_e": -2.68, "reaction_energy_eV": {"r²SCAN+rVV10": -2.68, "rev-vdW-DF2": -2.51, "optB88-vdW": -2.45, "spread": "0.23 eV (9%)"}, "vibrations": "calculated", "log10_prefactor_per_second_at_400_C": 13.1, "notes_on_the_results": {"doubts": ["By r²SCAN+rVV10 at 400 °C its H could return within a second, so its rate holds only if that H is carried off."]}}, "notes_on_the_results": {"doubts": ["The bound molecule has a bond far longer than in the gas (C–C, by 22%), so it's only loosely called whole."]}}, "HfO₂": {"cell": "1.19 nm², 105 atoms before the gas, 1×1 k-points and 540 eV", "whole_molecule": {"held_by": "no bond or hydrogen bond, going by distances", "shortest_distances_Å": {"its C to the face's Hf": 2.91}, "bader_charge_of_the_bound_molecule_e": 0.02, "binding_energy_eV": {"r²SCAN+rVV10": -0.95, "rev-vdW-DF2": -0.77, "optB88-vdW": -1.01, "HSE06-D3(BJ)": -1.05, "ωB97M-V": -1.04, "spread": "0.28 eV (29%)"}, "vibrations": "calculated", "desorption": {"log10_prefactor_per_second_at_400_C": 16.7, "log10_rate_constant_per_second": {"r²SCAN+rVV10": [8.8, 10.6, 11.7], "rev-vdW-DF2": [10.6, 12.0, 12.8], "optB88-vdW": [8.3, 10.2, 11.3], "HSE06-D3(BJ)": [7.9, 9.9, 11.1], "ωB97M-V": [8.0, 10.0, 11.2], "spread": [2.7, 2.1, 1.7]}}}, "fastest_reaction_by_r²SCAN+rVV10_at_400_C": {"equation": "O–H* + hexyne → O–(hexyne·H)*", "doubts": ["Some of these results are doubtful; see the notes after them."], "sort": "addition of the face's O–H across its C≡C bond", "lengths_at_its_top_Å": {"O–H, parting": 0.99, "O–H, forming": 1.73, "O–C, forming": 2.08}, "bader_charge_of_the_gas's_atoms_at_its_end_e": 0.55, "reaction_energy_eV": {"r²SCAN+rVV10": -1.93, "rev-vdW-DF2": -1.78, "optB88-vdW": -1.92, "HSE06-D3(BJ)": -2.05, "ωB97M-V": -1.83, "spread": "0.27 eV (14%)"}, "vibrations": "calculated", "log10_prefactor_per_second_at_400_C": 10.8, "notes_on_the_results": {"doubts": ["Its top is that of an earlier step, on the one way that DFT traced back from its path's start, and another way might be lower."]}}}}, "inhibitor_layers": {"TiSi₂(001)": {"form": "a layer of C₆H₉ and H from hexyne, held by C–Si and C–Ti bonds (hexyne → C₆H₉* + H*)", "molecules_in_the_cell": 4, "molecules_per_nm2": 2.6, "height_Å": 4.3, "bonds_to_the_face": {"C–Ti": {"for_each_molecule": 3.8, "mean_Å": 2.41}, "C–Si": {"for_each_molecule": 2.5, "mean_Å": 1.98}}, "share_of_the_face_hidden_from_above": 0.89, "widest_opening_from_above_Å": 1.8, "widest_opening_with_one_missing_Å": 4.8, "energy_of_adding_the_first_eV": {"r²SCAN+rVV10": -2.65, "rev-vdW-DF2": -2.52, "optB88-vdW": -2.46, "spread": "0.19 eV (7%)"}, "loss_by_H₂": {"equation": "C₆H₉* + H₂ → hexyne + H*", "note": "In r²SCAN+rVV10 its top is crossed far faster than this, and the rate is set by the escape of what leaves.", "reaction_energy_with_the_by_product_adsorbed_eV": {"r²SCAN+rVV10": -0.39, "rev-vdW-DF2": -0.29, "optB88-vdW": -0.28, "spread": "0.11 eV (28%)"}, "reaction_energy_with_the_by_product_in_the_gas_eV": {"r²SCAN+rVV10": 1.75, "rev-vdW-DF2": 1.7, "optB88-vdW": 1.8, "spread": "0.10 eV (6%)"}, "vibrations": "calculated", "log10_rate_per_molecule_per_second": {"r²SCAN+rVV10": [-7.5, -3.6, -1.2], "rev-vdW-DF2": [-7.1, -3.3, -1.1], "optB88-vdW": [-8.0, -4.0, -1.6], "spread": [0.9, 0.7, 0.5]}, "notes_on_the_results": {"doubts": ["Bonds other than its own changed too, and the energies include that."]}}}, "HfO₂": {"no_layer": "No layer was built, since by r²SCAN+rVV10 the whole molecule leaves within a second even at 100 °C, and no reaction that was found would leave a lasting product within an hour at 1 kPa and up to 400 °C."}}, "precursor_on_a_full_layer": {"TiSi₂(001)": {"cell": "1.57 nm², with 160 atoms in the slab and its layer, 2×2 k-points and a cutoff of 540 eV", "not_searched": ["No attack on the inhibitor was searched, since none of the usual sorts suits it and this precursor.", "The products of scission of its Mo–Cl bond didn't keep their bonds as DFT relaxed them."], "whole_molecule": {"held_by": "bonding of its Mo to the face's Si, bonding of its O to the face's Ti and bonding of its O to the face's Si", "shortest_distances_Å": {"its O to the face's Ti": 1.92, "its Mo to the face's Si": 2.4}, "height_of_its_Mo_above_the_undisturbed_layer's_highest_heavy_atom_Å": -1.5, "bader_charge_of_the_bound_molecule_e": -2.12, "binding_energy_eV": {"r²SCAN+rVV10": -3.19, "rev-vdW-DF2": -2.79, "optB88-vdW": -2.95, "spread": "0.40 eV (13%)"}, "vibrations": "estimated", "desorption": {"log10_prefactor_per_second_at_400_C": 19.2, "log10_rate_constant_per_second": {"r²SCAN+rVV10": [-10.8, -4.1, 0.1], "rev-vdW-DF2": [-7.0, -1.2, 2.5], "optB88-vdW": [-8.6, -2.3, 1.6], "spread": [3.8, 2.9, 2.4]}}}}}, "precursor_on_a_layer_with_one_molecule_missing": {"TiSi₂(001)": {"cell": "1.57 nm², with 144 atoms in the slab and its layer, 2×2 k-points and a cutoff of 540 eV", "not_searched": ["No further reaction was searched, since in the learned potential the precursor reacts freely with the face itself."], "whole_molecule": {"held_by": "bonding of its O to the face's Si, bonding of its Mo to the face's Si and bonding of its Cl to the face's Ti", "shortest_distances_Å": {"its Cl to the face's Ti": 2.38, "its Mo to the face's Si": 2.46, "its O to the face's Si": 1.7}, "height_of_its_Mo_above_the_undisturbed_layer's_highest_heavy_atom_Å": -1.5, "bader_charge_of_the_bound_molecule_e": -2.03, "binding_energy_eV": {"r²SCAN+rVV10": -4.72, "rev-vdW-DF2": -4.39, "optB88-vdW": -4.5, "spread": "0.33 eV (7%)"}, "vibrations": "estimated", "desorption": {"log10_prefactor_per_second_at_400_C": 17.9, "log10_rate_constant_per_second": {"r²SCAN+rVV10": [-26.4, -16.5, -10.2], "rev-vdW-DF2": [-23.2, -14.0, -8.2], "optB88-vdW": [-24.3, -14.8, -8.9], "spread": [3.2, 2.5, 2.0]}}}, "fastest_reaction_by_r²SCAN+rVV10_at_400_C": {"equation": "MoO₂Cl₂ → MoO₂Cl* + Cl*", "doubts": ["Some of these results are doubtful; see the notes after them."], "sort": "scission of its Mo–Cl bond", "lengths_at_its_top_Å": {"Mo–Cl, parting": 4.01}, "reaction_energy_eV": {"r²SCAN+rVV10": -3.64, "rev-vdW-DF2": -3.44, "optB88-vdW": -3.54, "spread": "0.20 eV (5%)"}, "vibrations": "from the clean face and estimated", "log10_prefactor_per_second_at_400_C": 13.2, "notes_on_the_results": {"doubts": ["By r²SCAN+rVV10 at 400 °C its product mostly falls back, so its rate rests on the assumed further step, and would be higher if that is quicker, as when its parts move apart on the metal or one of them desorbs."]}}}}, "comparison": {"about": "These are calculated steps on ideal slabs, and no forecast of whether or where a film grows, even where the methods agree. A rule that we built on such steps called 22 of 50 published cases of selective deposition rightly (44%), where always saying “no selectivity” gets 25. What follows comes from the same states as the rates above. The precursor's uptake is how often an empty site gains it for at least a second. Where the bound molecule stays that long, every collision is assumed to count, less any that a calculated saddle before that state turns back. Otherwise it's the collisions times the chance of its likeliest reaction that leaves its central atom there. It has a range where a product can fall back or carry that atom off, or where the whole molecule, if it ignored its neighbours, would fill most sites but leaves within a second, as the further step that uses that state up takes a second or no time. Where r²SCAN+rVV10 has a by-product leave within that second, its calculated exit is the further step, and gives no range. By our own criterion the inhibitor stays where a lone molecule takes the layer's form within 100 s at 100 Pa, and then can't return to the gas within a second. A form that loses an H to a metal, or an acidic one to a bare metallic nitride's N or a metal's adsorbed O (whose hop to the metal is assumed), stays instead unless it's over 0.2 eV uphill in free energy, with that H adsorbed or gone as H₂ at 0.1 Pa, and always where we lack the H's energy. The layer is then taken to be complete, unless heat removes one of its molecules, or takes one over the top of a scission on a metal (other than a β hydrogen's), within a second, which may only thin it, and the precursor then has no rate. Nor has it where a form that wouldn't last crosses such a top, or loses one of two fragments other than H, sooner than it returns to the gas. Otherwise, where no form stays the surface is taken to be clean, though a few molecules may still break there, and where only another form does, whose layer wasn't calculated, the precursor has no rate. A layer is full by our own cut-off on what a further molecule gains, and a missing molecule's site is as it was before the inhibitor came. Further bonds, cross-links and reactions of a molecule's leftover ligands are left out, and only a few sorts of loss were searched. A form that has given off a by-product is assumed not to return, though on a hydroxylated oxide it might, by taking a neighbouring OH's proton.", "the_inhibitor's_fate": {"TiSi₂(001)": {"note": "These leave out its decomposition, which has no calculated rate.", "r²SCAN+rVV10": ["stays unless it decomposes", "stays unless it decomposes", "stays unless it decomposes"], "rev-vdW-DF2": ["stays unless it decomposes", "stays unless it decomposes", "stays but may not fill its layer"], "optB88-vdW": ["stays unless it decomposes", "stays unless it decomposes", "stays but may not fill its layer"]}, "HfO₂": {"r²SCAN+rVV10": ["reacts too slowly to stay", "reacts too slowly to stay", "reacts too slowly to stay"], "rev-vdW-DF2": ["reacts too slowly to stay", "reacts too slowly to stay", "reacts too slowly to stay"], "optB88-vdW": ["reacts too slowly to stay", "reacts too slowly to stay", "reacts too slowly to stay"], "HSE06-D3(BJ)": ["reacts too slowly to stay", "reacts too slowly to stay", "reacts too slowly to stay"], "ωB97M-V": ["reacts too slowly to stay", "reacts too slowly to stay", "reacts too slowly to stay"]}}, "log10_of_the_precursor's_uptake_on_TiSi₂(001)_over_that_on_HfO₂": {"without the inhibitor": {"r²SCAN+rVV10": [0.0, 0.0, 0.0], "rev-vdW-DF2": [0.0, 0.0, 0.1], "optB88-vdW": [0.0, 0.0, 0.0], "spread": [0.0, 0.0, 0.1]}}, "at_400_C": {"the inhibitor": "By r²SCAN+rVV10, on TiSi₂(001) the inhibitor stays unless it decomposes, and on HfO₂ it reacts too slowly to stay. On TiSi₂(001) no rate is given for the layer's loss by heat.", "without the inhibitor": "By r²SCAN+rVV10, on TiSi₂(001) the precursor binds by 5.5 eV and stays, and is assumed to be taken up at every collision, which is an upper limit, as any barrier on its way in is left out. On HfO₂ the precursor is taken up by reacting (O–H* + MoO₂Cl₂ → O–MoO₂Cl* + HCl), at very roughly 10^4 s⁻¹. On HfO₂ the top is approximate, so the rate is rough. Its calculated uptake is within tenfold on the two by all 3 methods. It's over 1 s⁻¹ on both by all 3 methods."}}}